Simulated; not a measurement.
{"formula": "MgRh2Al", "space_group": "P4/mmm", "property": "orbital make-up of the electronic states", "method": {"name": "r²SCAN, with Löwdin's projections of the states", "program": "our DFT code", "known_error": "In our tests on 61 crystals, our DFT code and VASP agreed within 0.05 eV on a centre and 1 point on a share nine times in ten, but another choice of orbitals often changes a share by 10 to 60% of itself, and typically moves a centre by 0.1 eV, or by 0.3 for an early metal's d and 0.7 for a metal's p."}, "notes": ["Our DFT code projects the states on free atoms' orbitals, made orthogonal by Löwdin's method, and our own script averages over energy, so counts and shares are approximate.", "A shell's centre is the mean energy of the middle 80% of its filled states, over all its element's atoms, and its marks are the means around their 10% and 90% points. Its count includes its share of the bonds, so a formally empty shell has one too.", "Energies are from the Fermi level, and states are counted down to −12 eV, or −17 for Al 3p. A shell may have gaps between its marks, so its centre is a mean and needn't be a level. Weight in a distant band can pull a mark far out, and the centre too.", "Densities of states are of both spins, and are converged to about 5%, except beside narrow peaks and in dips. Those at the Fermi level are averaged over about 0.1 eV, so beside a steep edge they take in its tail.", "The rest of the states lies in shells that aren't named, such as most elements' outer s, or in no orbital, as between the atoms. Most metals' empty p shells aren't projected on, so their neighbours' counts and shares take in part of that weight."], "values": {"filled_shells": {"Rh 4d": {"electrons_per_atom": 8.7, "centre_eV": -2.32, "lower_mark_eV": -4.3, "upper_mark_eV": -0.9}, "Al 3p": {"electrons_per_atom": 2.1, "centre_eV": -3.7, "lower_mark_eV": -6.7, "upper_mark_eV": -0.8}}, "states_at_the_fermi_level_per_eV_per_atom": 0.27, "mean_states_per_eV_per_atom_in_ranges_from_the_fermi_level": {"−1.5 to 0 eV": 1.0, "−0.3 to 0 eV": 0.3, "0 to 0.3 eV": 0.25, "0 to 1.5 eV": 0.22}, "shares_at_the_fermi_level_percent": {"Rh 4d": 64, "Al 3p": 17, "the rest": 19}, "states_at_the_fermi_level_per_eV_per_atom_of_its_element": {"Rh 4d": 0.34, "Al 3p": 0.18}}, "structure": {"cell": {"a": 3.013, "c": 6.126}, "sites": [["Mg", "1a", 0, 0, 0], ["Rh", "2h", 0.5, 0.5, 0.2657], ["Al", "1b", 0, 0, 0.5]], "relaxed_in": "r²SCAN", "starting_structure": "a calculated one from the Open Quantum Materials Database"}, "ground_state": {"method": "r²SCAN", "program": "our DFT code", "energy_above_hull_meV_per_atom": 0, "magnetic_order": "none"}, "notes_on_the_results": {"notes": ["Within 1.5 eV of the Fermi level the density of states, per eV and atom and averaged over about 0.1 eV, is highest (1.66) at the lower end of that range. Within 1.5 eV of the Fermi level it is lowest (0.12) at +0.65 eV."]}, "run_times": {"this_property": ["Our DFT code, r²SCAN single point with density of states (4 atoms, 864 k-points, 5,324-point k-mesh for the density of states): 18 s on 4 vCPUs (AMD EPYC)."]}}